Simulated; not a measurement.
{"formula": "Zr2Ti3Nb2", "space_group": "C2/m", "property": "Bader charges", "method": {"name": "r²SCAN, with Bader's analysis of the density", "program": "our DFT code", "known_error": "In our tests on over 100 crystals, our DFT code's and VASP's mean charges of an element differed by 0.01 e in the median, and by about 0.3 e at most, in perchlorates, where our DFT code's match a calculation with all the electrons."}, "notes": ["Sites are numbered by element in the order of the structure's list, and are given only where an element's atoms differ by 0.05 e or more.", "A Bader charge is not an oxidation state: in a salt it's usually smaller, and in an alloy it also counts how the atoms share the space.", "Our own script averages the atoms' charges, and gives any maximum of the density on a bond between two like atoms of a non-metal or metalloid to those atoms.", "Electrons between the atoms, as in an electride, count as an atom's unless the density has a maximum there.", "The remaining notes are on the crystal's structure and ground state.", "r²SCAN can give a metal moments that are too large, or that the real one lacks, and can choose the wrong order."], "values": {"mean_charges_e": {"Zr": 0.47, "Ti": 0.58, "Nb": -1.33}, "charges_of_unlike_sites_e": {"Ti1": 0.79, "Ti2": 0.47}, "mean_basin_volumes_Å3": {"Zr": 18.9, "Ti": 14.7, "Nb": 26.2}}, "structure": {"cell": {"a": 8.604, "b": 4.72, "c": 7.041, "beta": 110.16}, "sites": [["Zr", "4i", 0.4, 0, 0.2673], ["Ti", "2a", 0, 0, 0], ["Ti", "4i", 0.1298, 0, 0.4235], ["Nb", "4i", 0.3, 0, 0.8292]], "relaxed_in": "r²SCAN", "starting_structure": "a calculated one from the Alexandria database"}, "ground_state": {"method": "r²SCAN", "program": "our DFT code", "energy_above_hull_meV_per_atom": 110, "magnetic_order": "ferromagnetic"}, "run_times": {"this_property": ["Our DFT code, r²SCAN single point with Bader charges (7 atoms, 756 k-points, spin-polarised): 41 s on 16 vCPUs (Intel Xeon)."]}}